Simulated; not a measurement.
{"material": "amorphous Ge₃₆Si₂₇Te₂₁Se₁₆", "family": "selector and phase-change alloys", "design": {"base": "Ge", "second": "Te", "second_percent": 21, "third": "Si", "third_percent": 27, "fourth": "Se", "fourth_percent": 16}, "nominal_atomic_percent": {"Ge": 36.0, "Se": 16.0, "Si": 27.0, "Te": 21.0}, "method": "One cell of this glass, which learned potentials quenched from the melt and DFT then relaxed. One cell's values scatter about the glass's. The melts were cooled under a load, which was chosen to bring six trial glasses near their measured densities. So fast a quench leaves more disorder than a real glass has, and the composition may really crystallise or unmix. VASP then calculated the cells in r²SCAN+rVV10 at one k-point, without spin. A cell counts as relaxed if no force is over 0.15 eV/Å. A learned potential proposes how the ions follow a strain or a field, and directions in which it slides are pinned. That can leave one cell's modulus a fifth too high. The moduli are Voigt's averages, an upper bound. Neighbours are counted within 0.4 Å of the sum of their covalent radii but not across four-membered rings, and their means are over the atoms. The mean bond length averages each kind of bond's median. The formation energy is from the elements' crystals and molecules, whose runs had their own cutoff and k-meshes, with no correction. The electrons' responses are plain r²SCAN's. The spectrum is of independent electrons on a finer mesh, with the empty bands raised by HSE06's shift. Tauc's line is fitted where α is 100,000 to 400,000 per cm. The index is at 1550 nm, from that spectrum alone. The index leaves out the defects' absorption, below the Tauc gap or under 0.25 eV in r²SCAN. A nearly gapless cell's index can be a fifth from the others'.", "check_against_measurements": {"summary": "Against measurements on chalcogenide films and glasses, this method's mean error, and its root-mean-square error in a change, were: density 3% low and 4% (32 cases, and 1 with no value); Young's modulus 14% low and 20% (32 cases); index 7% high and 11% (18 cases); dielectric constant κ 4% high and 24% (8 cases, and 2 with no value); Tauc gap 22% low and 29% (27 cases). Over amorphous materials of all sorts, they were 1% high and 2% for 50 bond lengths, and 1% high and 13% for 53 coordination numbers. Between like materials the Tauc gap did no better than predicting no change. There were too few cases to judge dielectric constant κ. No formation energy or thermal conductivity was compared.", "properties": {"density": {"bar": "met", "least_change_taken_as_resolved": "10%"}, "Young's modulus": {"bar": "missed, with an error in a change of 20%, against a bar of 13% and 44% for predicting no change", "least_change_taken_as_resolved": "22%"}, "refractive index": {"bar": "missed, with an error in a change of 11%, against a bar of 3.5% and 22% for predicting no change", "least_change_taken_as_resolved": "13%"}, "mean bond length": {"bar": "missed, with an error in a change of 2.7% among films, against a bar of 2% and 22% for predicting no change", "least_change_taken_as_resolved": "4%"}, "mean coordination number": {"bar": "missed, with an error in a change of 13% (15% among films), against a bar of 10% and 69% for predicting no change", "least_change_taken_as_resolved": "17%"}}, "failed": {"Tauc gap, between like materials": "an error in a change of 29%, against a bar of 9% and 24% for predicting no change"}}, "atoms_in_the_cell": {"Ge": 36, "Se": 16, "Si": 27, "Te": 21}, "density_g_per_cm3": 4.478, "youngs_modulus_gpa": 47.966, "mean_coordination": 3.24, "mean_bond_length_angstrom": 2.475, "formation_energy_ev_per_atom": 0.026, "bulk_modulus_gpa": 30.359, "shear_modulus_gpa": 19.393, "failures": [], "structure_from_the_learned_potential": {"cubic_cell_side_angstrom": 13.933, "positions_angstrom": {"Ge": [[12.739, 3.79, 13.93], [1.971, 9.076, 1.898], [11.664, 2.644, 8.618], [13.02, 9.871, 8.661], [0.431, 0.591, 6.246], [9.342, 2.408, 7.95], [8.39, 1.046, 9.827], [11.217, 1.419, 0.783], [0.09, 4.927, 1.962], [2.236, 4.028, 1.083], [2.58, 1.366, 1.388], [3.227, 6.886, 10.195], [8.088, 10.233, 11.413], [2.586, 13.611, 7.066], [3.686, 9.234, 10.797], [13.363, 5.828, 5.983], [3.003, 4.583, 6.013], [3.623, 5.982, 0.239], [4.536, 7.215, 3.952], [13.842, 1.442, 11.687], [0.008, 7.454, 1.933], [8.659, 8.488, 4.578], [5.661, 4.821, 13.35], [13.457, 13.366, 10.249], [12.766, 0.503, 8.114], [0.38, 7.931, 11.864], [4.219, 8.032, 1.579], [2.324, 11.318, 7.833], [8.94, 6.841, 12.924], [7.006, 13.334, 2.768], [9.286, 9.296, 13.324], [0.762, 11.266, 9.771], [9.289, 0.392, 6.441], [11.151, 0.981, 3.27], [12.153, 7.911, 5.54], [11.093, 12.867, 7.305]], "Se": [[3.64, 4.962, 3.721], [11.29, 12.472, 10.88], [6.489, 7.376, 8.37], [7.393, 13.466, 7.77], [7.126, 12.333, 11.087], [8.267, 2.217, 13.86], [10.084, 11.477, 4.071], [11.714, 6.253, 9.423], [2.813, 1.068, 8.995], [4.72, 11.782, 0.088], [4.373, 13.726, 5.494], [0.957, 4.286, 9.023], [6.843, 2.364, 5.284], [8.805, 4.68, 7.344], [10.017, 7.987, 6.576], [10.156, 13.151, 0.322]], "Si": [[1.555, 10.019, 11.716], [9.184, 13.688, 4.089], [3.207, 8.129, 5.847], [5.317, 1.125, 12.353], [5.156, 8.756, 7.076], [6.007, 2.542, 0.106], [12.886, 7.93, 13.744], [6.407, 13.098, 13.097], [4.766, 4.232, 7.638], [11.035, 11.189, 9.038], [12.821, 4.705, 8.124], [5.111, 5.779, 9.351], [1.402, 6.552, 8.757], [4.826, 2.099, 8.565], [5.656, 9.713, 0.457], [1.696, 6.479, 6.481], [8.058, 13.925, 0.634], [13.471, 7.695, 9.623], [6.327, 4.566, 11.0], [6.761, 4.369, 6.397], [13.432, 4.235, 4.204], [13.326, 9.883, 6.256], [2.186, 6.421, 12.278], [5.848, 0.958, 6.805], [1.764, 10.01, 5.829], [11.957, 11.731, 5.421], [6.252, 2.211, 10.436]], "Te": [[11.784, 8.4, 3.062], [11.716, 10.138, 13.61], [13.65, 0.515, 0.261], [1.239, 4.069, 12.458], [6.533, 10.051, 5.449], [5.29, 1.701, 2.338], [11.188, 3.208, 4.652], [2.895, 0.624, 12.718], [7.934, 10.057, 1.479], [4.717, 10.688, 8.77], [5.993, 8.563, 12.053], [1.261, 10.973, 0.113], [9.059, 9.584, 9.122], [8.636, 5.545, 10.689], [13.349, 13.407, 4.005], [11.382, 2.492, 11.216], [7.408, 6.038, 0.891], [1.467, 2.635, 4.897], [2.335, 11.103, 3.611], [6.969, 6.148, 4.536], [11.21, 6.048, 0.035]]}}, "structure_relaxed_by_dft": {"cubic_cell_side_angstrom": 13.947, "positions_angstrom": {"Ge": [[12.816, 3.691, 0.089], [1.912, 9.156, 1.874], [11.696, 2.626, 8.643], [12.966, 9.847, 8.639], [0.417, 0.625, 6.278], [9.359, 2.291, 8.069], [8.389, 0.984, 9.985], [11.192, 1.499, 0.909], [0.142, 4.941, 1.978], [2.353, 4.117, 1.207], [2.654, 1.422, 1.487], [3.237, 6.904, 10.196], [8.063, 10.2, 11.414], [2.554, 13.626, 7.086], [3.741, 9.269, 10.716], [13.427, 5.827, 5.954], [3.059, 4.648, 5.986], [3.624, 6.138, 0.294], [4.81, 7.383, 4.065], [13.846, 1.494, 11.611], [13.899, 7.458, 1.947], [8.648, 8.112, 4.533], [5.64, 4.895, 13.388], [13.367, 13.305, 10.374], [12.78, 0.463, 8.189], [0.455, 8.001, 11.875], [4.192, 8.16, 1.671], [2.227, 11.335, 7.8], [9.093, 6.829, 13.011], [6.959, 13.395, 2.816], [9.355, 9.315, 13.323], [0.703, 11.267, 9.752], [9.281, 0.34, 6.508], [11.14, 0.986, 3.368], [12.108, 7.848, 5.456], [11.103, 12.844, 7.301]], "Se": [[3.807, 5.03, 3.784], [11.128, 12.439, 10.863], [6.403, 7.334, 8.229], [7.387, 13.406, 7.885], [7.12, 12.329, 11.165], [8.245, 2.311, 0.062], [10.013, 11.503, 4.061], [11.687, 6.336, 9.232], [2.826, 1.025, 9.052], [4.733, 11.864, 0.161], [4.385, 13.701, 5.558], [0.891, 4.336, 9.107], [6.94, 2.272, 5.402], [8.895, 4.557, 7.507], [10.005, 7.893, 6.558], [10.15, 13.245, 0.338]], "Si": [[1.643, 10.078, 11.675], [9.157, 13.721, 4.15], [3.04, 8.219, 5.637], [5.304, 1.158, 12.407], [4.976, 8.689, 6.966], [5.988, 2.605, 0.15], [12.947, 7.978, 13.73], [6.426, 13.159, 13.16], [4.803, 4.192, 7.604], [10.95, 11.146, 9.013], [12.827, 4.709, 8.06], [5.093, 5.747, 9.319], [1.386, 6.574, 8.762], [4.816, 2.086, 8.603], [5.642, 9.783, 0.498], [1.704, 6.535, 6.493], [8.043, 0.042, 0.7], [13.47, 7.707, 9.626], [6.31, 4.583, 11.029], [6.882, 4.328, 6.438], [13.538, 4.217, 4.204], [13.227, 9.873, 6.205], [2.209, 6.418, 12.297], [5.863, 0.895, 6.896], [1.6, 10.074, 5.806], [11.902, 11.732, 5.378], [6.24, 2.226, 10.481]], "Te": [[11.556, 8.151, 2.945], [11.767, 10.192, 13.615], [13.685, 0.793, 0.335], [1.46, 4.02, 12.549], [6.548, 9.791, 5.326], [5.316, 1.777, 2.438], [11.302, 3.191, 4.757], [2.895, 0.661, 12.754], [7.965, 10.097, 1.451], [4.671, 10.704, 8.649], [5.933, 8.579, 12.12], [1.308, 11.1, 0.042], [8.853, 9.693, 8.994], [8.585, 5.639, 10.752], [13.341, 13.444, 4.058], [11.354, 2.532, 11.241], [7.476, 6.08, 0.895], [1.563, 2.637, 4.914], [2.19, 11.206, 3.584], [7.363, 5.712, 4.377], [11.573, 6.024, 12.938]]}}, "run_times": ["melt and quench on a learned NEP in LAMMPS, and an anneal on PET-MAD-S 1.6, 6 runs (100 atoms): 745 to 1,446 s each on 4 vCPUs (AMD EPYC, Intel Xeon).", "r²SCAN+rVV10 relaxation in VASP, 6 runs (100 atoms): 340 to 1,103 s each on 16 vCPUs (AMD EPYC, Intel Xeon).", "r²SCAN response to a field in VASP, 3 runs (100 atoms): 1,032 to 3,316 s each on 16 vCPUs (AMD EPYC, Intel Xeon).", "r²SCAN+rVV10 force constants in VASP, 3 runs (100 atoms): 511 to 651 s each on 16 vCPUs (AMD EPYC).", "r²SCAN+rVV10 elastic constants in VASP, 6 runs (100 atoms): 689 to 1,181 s each on 16 vCPUs (AMD EPYC, Intel Xeon).", "HSE06 levels in VASP, 4 runs (100 atoms): 140 to 189 s each on 16 vCPUs (AMD EPYC).", "r²SCAN optical spectrum in VASP, 4 runs (100 atoms): 350 to 716 s each on 16 vCPUs (AMD EPYC).", "r²SCAN response to a field in VASP, with no result: 86 s on 16 vCPUs (AMD EPYC)."]}